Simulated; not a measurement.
{"title": "Mg in place of Ga, by its depth in GaAs(001)-c(4×4)β", "sort": "surface segregation", "process": "epitaxy on GaAs from the vapour, or its doping, pretreatment or contamination", "equation": "Mg (deep) + Ga (shallow) → Mg (shallow) + Ga (deep)", "surface": "GaAs(001)-c(4×4)β: blocks of three As dimers on a whole layer of As. It is clean.", "series": [{"series": "surface segregation, as the dopant changes (its sublattice: cation sites; crystal: GaAs; face: (001)-c(4×4)β; cover: none)", "what_changes": "the dopant", "here": "Mg"}, {"series": "surface segregation, as the face changes (dopant: Mg; its sublattice: cation sites; crystal: GaAs; cover: none)", "what_changes": "the face", "here": "(001)-c(4×4)β"}], "method": {"slab": "The slab has 14 atomic layers, and was built at the bulk's r²SCAN+rVV10 lattice constants. Its lowest two layers are held, as is the underside's ending of H on three dangling bonds in four. The top's reconstruction and cover were chosen, and weren't tested against others. The dopant was relaxed from the lattice's sites. No other form, such as an interstitial, was searched for. For this record DFT relaxed all but the 28 held atoms of the slab's 122 (Ga₄₇MgAs₆₂H₁₂), in a periodic cell of 11.30 by 11.30 Å at 90° (1.28 nm²) that is 32.5 Å high.", "dft": "Plane-wave PAW DFT in our DFT code, with a cutoff of 510 eV (around which the plane waves fade out), a 2×2 mesh of k-points shifted from Γ by 0.5 and 0.5 of a step, Gaussian smearing of 0.02 eV and a dipole correction. Structures were converged on r²SCAN+rVV10's own forces, to 0.03 eV/Å unless a doubt says otherwise, by our optimiser, in which a learned potential only chooses the next point. Each energy is then a single point with a search for lower electronic states, magnetic ones included. The values in HSE06-D3(BJ), rev-vdW-DF2 and RPBE are such single points on r²SCAN+rVV10's structures, and not those methods' own minima or saddles. RPBE has no dispersion term, so can put a state that dispersion binds, as it does a large adsorbed molecule, far too high.", "search": "Each slab was relaxed by DFT from the built lattice, with no search for rebuilt forms, so a lower form may exist."}, "known_errors": ["This sort of step missed our check against measurements. Against 6 measured segregation enthalpies on Si(001) and Ge(001), r²SCAN+rVV10 was off by 0.29 eV on average (53% of their mean size), and too low in 4. On the same structures the error was 0.30 eV (53%) in HSE06-D3(BJ), 0.26 eV (47%) in rev-vdW-DF2, 0.28 eV (51%) in RPBE. Of 9 differences over 0.3 eV between those cases, r²SCAN+rVV10 had the right sign in 8, and was off by 0.39 eV (72%) on average. The references are all one laboratory's, from growth that may not have reached equilibrium, and no compound was checked.", "On our structures, mostly of non-metals, VASP's single points repeated 133 of r²SCAN+rVV10's barriers to 0.008 eV on average (1% of their mean size), and 159 reaction energies to 0.012 eV (1%). A finer k-mesh moved such values by under 0.01 eV on average (under 1%), and by 0.17 eV at most.", "Segregation energies can depend more on the k-mesh than that average, where the dopant gives a carrier. A dopant can also give its carrier to the surface's own states, and its energy then needn't have levelled off by the deep reference's layer.", "Energies are electronic ones, extrapolated to no smearing, with no zero-point, thermal or entropy terms and no spin–orbit coupling. They hold for this slab and coverage, and the slab's size wasn't varied for this case."], "doubts": ["Some of these results are doubtful; see the notes after them."], "values": [{"quantity": "segregation energy to the third atomic layer", "definition": "The neutral slab's energy with the Mg atom there, less that with it in the ninth atomic layer, so it's negative where the shallower site is favoured. There is one Mg atom to 128 Å² of the face, so neither state is the dilute bulk's. Where a layer has several such sites, the lowest counts. A state whose carrier was spread out was also relaxed from the structure and moments of one in which it's trapped.", "eV": {"r²SCAN+rVV10": -0.48, "HSE06-D3(BJ)": -0.7, "rev-vdW-DF2": -0.19, "RPBE": -0.17}, "agreement": "The slab's 3 methods with dispersion agree on the sign, and span 0.51 eV, or 106% of r²SCAN+rVV10's value. RPBE, without dispersion, has the same sign as r²SCAN+rVV10."}, {"quantity": "segregation energy to the fifth atomic layer", "definition": "As for the value before, at this site.", "eV": {"r²SCAN+rVV10": -0.08, "HSE06-D3(BJ)": -0.15, "rev-vdW-DF2": 0.01, "RPBE": 0.05}, "agreement": "The slab's 3 methods with dispersion lie on both sides of zero, and span 0.16 eV. RPBE, without dispersion, has the opposite sign to r²SCAN+rVV10."}, {"quantity": "segregation energy to the seventh atomic layer", "definition": "As for the value before, at this site.", "eV": {"r²SCAN+rVV10": -0.03, "HSE06-D3(BJ)": -0.03, "rev-vdW-DF2": -0.02, "RPBE": -0.01}, "agreement": "The slab's 3 methods with dispersion agree on the sign, and span 0.01 eV."}], "notes": ["HSE06-D3(BJ)'s values are less sure, since the program warned of the state “Mg in the fifth atomic layer” and the state “Mg in the seventh atomic layer” (gap may close).", "In HSE06-D3(BJ) the total moment of the state “Mg in the ninth atomic layer” doesn't fit the number of electrons, since levels are partly filled over the k-points. A state with a gap may lie lower in that method.", "In HSE06-D3(BJ) the atoms' moments differ much from r²SCAN+rVV10's in the state “Mg in the seventh atomic layer”."], "states": {"about": "All of these are r²SCAN+rVV10's, unless a key names another method. An atom's number is its place in the cell, and a bonded neighbour is any atom within about 1.3 times the sum of the covalent radii, which at a saddle can be a mere contact. Bader's charges are left out where their basins were doubtful, and on a slab with covalent bonds between like atoms, where their signs can mislead. Löwdin's are on another scale, and are too positive by the electrons that their orbitals miss, as their mean shows. Atoms' moments are Hirshfeld's. A slab's gap and edges are those of the whole thin slab at its k-points, surface states and underside included, so they aren't the material's own. Those points omit Γ, so they can overstate even the slab's gap, and serve only to compare states. The dipole is the whole cell's, and is positive where its positive end is on top.", "each": [{"state": "Mg in the third atomic layer", "formula": "Ga₄₇MgAs₆₂H₁₂", "forms_relaxed_by_dft": 3, "bonded_neighbours_Å": {"Mg18": "As24 2.56, As25 2.57, As7 2.59, As10 2.59"}, "loewdin_charges_e": {"Mg18": 1.41, "mean of all atoms": 0.03}, "moments_muB": {"cell": 1.0, "As7": 0.56}, "gap_eV": {"r²SCAN+rVV10": 0.3, "HSE06-D3(BJ)": 0.67}, "band_edges_from_the_vacuum_eV": {"r²SCAN+rVV10": {"highest_filled": -5.15, "lowest_empty": -4.86}, "HSE06-D3(BJ)": {"highest_filled": -5.33, "lowest_empty": -4.66}}, "dipole_e_Å": -0.31, "positions_Å": "As7 4.27 0.91 24.02; As10 7.18 4.40 23.95; Mg18 5.58 2.75 22.75; As24 7.00 1.35 21.14; As25 4.13 4.19 21.21"}, {"state": "Mg in the fifth atomic layer", "formula": "Ga₄₇MgAs₆₂H₁₂", "forms_relaxed_by_dft": 4, "bonded_neighbours_Å": {"Mg36": "As43 2.54, As28 2.54, As42 2.54, As25 2.56"}, "loewdin_charges_e": {"Mg36": 1.43, "mean of all atoms": 0.03}, "moments_muB": {"cell": 0.84}, "gap_eV": {"r²SCAN+rVV10": 0.02, "HSE06-D3(BJ)": 0.05}, "dipole_e_Å": -0.51, "positions_Å": "As25 4.06 4.05 21.41; As28 7.04 7.03 20.88; Mg36 5.43 5.43 19.74; As42 7.03 4.12 18.27; As43 4.13 7.03 18.26"}, {"state": "Mg in the seventh atomic layer", "formula": "Ga₄₇MgAs₆₂H₁₂", "forms_relaxed_by_dft": 4, "bonded_neighbours_Å": {"Mg52": "As60 2.54, As58 2.55, As42 2.55, As44 2.55"}, "loewdin_charges_e": {"Mg52": 1.42, "mean of all atoms": 0.03}, "gap_eV": {"r²SCAN+rVV10": 0.0, "HSE06-D3(BJ)": 0.06}, "dipole_e_Å": -0.58, "positions_Å": "As42 6.93 4.11 18.38; As44 9.93 7.11 18.37; Mg52 8.42 5.61 16.97; As58 9.87 4.16 15.47; As60 6.98 7.05 15.45"}, {"state": "Mg in the ninth atomic layer", "formula": "Ga₄₇MgAs₆₂H₁₂", "forms_relaxed_by_dft": 4, "bonded_neighbours_Å": {"Mg66": "As74 2.53, As72 2.53, As56 2.54, As58 2.54"}, "loewdin_charges_e": {"Mg66": 1.43, "mean of all atoms": 0.03}, "gap_eV": {"r²SCAN+rVV10": 0.0, "HSE06-D3(BJ)": 0.0}, "dipole_e_Å": -0.53, "positions_Å": "As56 6.97 1.33 15.52; As58 9.89 4.26 15.59; Mg66 8.47 2.80 14.09; As72 9.90 1.34 12.59; As74 6.97 4.22 12.63"}]}, "notes_on_the_results": {"doubts": ["In the deep reference the dopant's carrier is spread out, while with the dopant in some shallower sites it's trapped on one other atom. Those values include that trapping, which a hybrid tends to favour."]}, "run_times": ["r²SCAN+rVV10 relaxation in our DFT code, with the learned potential PET-MAD choosing the steps, 15 runs (122 atoms): 302 to 746 s each on 32 vCPUs (AMD EPYC, Intel Xeon).", "r²SCAN+rVV10 single point in our DFT code, with a search for lower electronic states, 15 runs (122 atoms): 221 to 734 s each on 32 vCPUs (AMD EPYC, AMD EPYC 9755, Intel Xeon).", "rev-vdW-DF2 single point in our DFT code, with a search for lower electronic states, 4 runs (122 atoms): 156 to 245 s each on 32 vCPUs (AMD EPYC, Intel Xeon).", "RPBE single point in our DFT code, with a search for lower electronic states, 4 runs (122 atoms): 120 to 355 s each on 32 vCPUs (AMD EPYC, Intel Xeon).", "HSE06-D3(BJ) single point in our DFT code, with a search for lower electronic states (122 atoms): 962 s on 60 vCPUs (AMD EPYC).", "HSE06-D3(BJ) single point in our DFT code, with a search for lower electronic states, 3 runs (122 atoms): 40 to 45 s each on one H100."]}